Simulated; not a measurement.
{"formula": "Si2(CN2)N2", "space_group": "Aea2", "property": "point defect", "of": {"defect": "Hf on C's site"}, "method": {"name": "DD-RSH-CAM supercell at one k-point, with the atoms relaxed from where r²SCAN left them after a search in PBEsol, and corrected for its size", "program": "VASP 6.6.1, with our DFT code for the band gap and the permittivities, and pydefect 0.10.1 for the correction", "known_error": "Only four levels of V to Ni in semiconductors were checked, which were 0.5 eV from measured ones on average and up to 1.2; those tests had no relaxation in the hybrid and no 4d or 5d guest. This method failed a later check on impurities of many sorts, though it would have passed without the cases in Ge. It missed 6 of 24 measured levels, and we allowed at most a fifth. With each missed one put at a band edge, it was off by 19% of the gap on average, and a guess of mid-gap by 28%. That leaves out 82 more, which it hadn't settled or hadn't been run for. Of the 17 in hosts other than Ge it missed 3, and was off by 14%, against that guess's 25%."}, "notes": ["Charges from +2 to −4 were calculated, in a supercell of 84 atoms whose images lie 10.9 Å apart. There, at one mean-value k-point, away from Γ, VASP relaxed 31 defect structures with PBEsol, and then, with r²SCAN, the best at each charge that the defect held. A relaxation stops, often at its first step in the second functional, once it is predicted to gain under 4 meV more in the first or 8 meV in the second, and that gain is counted. One that runs out of steps may have up to 50 meV left. The size correction (after Kumagai and Oba) uses a static permittivity of 4.9 to 8.8 by axis.", "Spin–orbit coupling is left out, though it is strong in the 5d shell of Hf, so any level or spin that involves that shell is less sure.", "The remaining notes are on the crystal's structure and ground state.", "The gap in r²SCAN is typically 20 to 30% too narrow, by our tests."], "caution": "Some of these results are doubtful; see the notes after them.", "values": {"stable_charges": null, "transition_levels": null}, "structure": {"cell": {"a": 5.469, "b": 13.925, "c": 4.85}, "sites": [["Si", "8b", 0.0971, 0.2023, 0], ["C", "4a", 0, 0, 0.0489], ["N", "8b", 0.0286, 0.0856, 0.0551], ["N", "8b", 0.1257, 0.2281, 0.6543]], "relaxed_in": "r²SCAN", "starting_structure": "a calculated one from the Materials Project"}, "ground_state": {"method": "r²SCAN", "program": "our DFT code", "energy_above_hull_meV_per_atom": 85, "magnetic_order": "none"}, "notes_on_the_results": {"notes": ["The defect's levels aren't settled, since at a charge of 0 a run didn't finish or didn't settle. The study goes on without counting those runs of the defect, so none of the numbers below is settled.", "VASP then relaxed the perfect cell and seven of the defect's structures in DD-RSH-CAM, on the same lattice. The perfect cell's atoms moved by up to 0.06 Å, which gained 0.23 eV, and the defect's structures were given the same moves beforehand. The valence-band top is the perfect cell's highest level, moved by r²SCAN's step from its k-point to the true top. The gap of 7.46 eV is DD-RSH-CAM's by our DFT code on r²SCAN's structure, plus the 0.02 eV by which relaxing widened it at the cell's k-point. DD-RSH-CAM's share of exact exchange falls from 100% at short range to 30% at long range, which is the inverse of the crystal's electronic permittivity, and is half way between at 0.4 Å.", "As the Fermi level rises through the gap, the defect's charge goes from +2 to +1, then 0, then −1, then −2, then −4. (+2/+1) lies 1.30 eV above the valence-band top and 6.16 eV below the conduction-band bottom. (+1/0) lies 2.99 eV above the valence-band top and 4.47 eV below the conduction-band bottom. (0/−1) lies 5.15 eV above the valence-band top and 2.32 eV below the conduction-band bottom. (−1/−2) lies 5.20 eV above the valence-band top and 2.26 eV below the conduction-band bottom. (−2/−4) lies 6.31 eV above the valence-band top and 1.16 eV below the conduction-band bottom. It takes more than one electron at once, but there the charge −3 lies 0.01 eV higher, so near that a negative U isn't shown.", "Counting from the valence-band top, the study from r²SCAN's energies, in HSE06's gap of 5.8 eV, has (+2/+1) at 0.44 eV; (+1/0) at 2.10 eV; (0/−1) at 4.11 eV; (−1/−2) at 4.29 eV; (−2/−3) at 5.26 eV; (−3/−4) at 5.29 eV. That puts (+2/+1) 5.33 eV, (+1/0) 3.67 eV, (0/−1) 1.66 eV, (−1/−2) 1.48 eV, (−2/−3) 0.51 eV and (−3/−4) 0.48 eV below HSE06's conduction-band bottom.", "At a charge of 0, it has 2 N at 1.84 to 1.87 Å, where C had 2 N at 1.19 Å, and lies 1.7 Å off the site, and one N atom has moved 0.7 Å off its site. At a charge of −1, with one unpaired electron and 92% of the atoms' spin on two N, one C and one Hf, it has 2 N at 1.85 Å, where C had 2 N at 1.19 Å, and lies 1.5 Å off the site. At a charge of +1, with one unpaired electron and 58% of the atoms' spin on one N, it has 2 N at 1.81 to 1.99 Å, where C had 2 N at 1.19 Å, and lies 1.9 Å off the site, and one N atom has moved 0.7 Å off its site. At a charge of −2, it has 2 N at 1.87 Å, where C had 2 N at 1.19 Å, and lies 1.4 Å off the site. At a charge of +2, it has 3 N at 1.87 to 2.27 Å, where C had 2 N at 1.19 Å, and lies 2.1 Å off the site, and one N atom has moved 1.3 Å away from the defect's site, and two N have formed a bond of 1.58 Å.", "The defect's own relaxation in DD-RSH-CAM gained 0.90 eV at +2, 0.30 eV at +1, 0.27 eV at 0, 0.22 eV at −1, 0.25 eV at −2, 0.39 eV at −3 and 0.14 eV at −4.", "At a charge of +1 the defect can capture an electron from the conduction-band bottom, which frees 4.47 eV. Its luminescence isn't settled, since its levels aren't, so these numbers are only for information. The atoms then move, by 3.3 amu^½ Å in mass-weighted distance, and give 1.02 eV to phonons, so the emission peaks at 3.45 eV. Of that relaxation, 0.27 eV is the correction for the cell's size, mostly for the ions' polarisation beyond it. The motion and its forces are only those within the cell. By the forces that set off that motion, the phonons' mean energy is 80 meV, and so the Huang–Rhys factor is 13. That makes the band 0.67 eV wide at half its height in the cold, and 0.71 eV at 300 K. The two states' parabolas cross 2.9 eV up, which is the classical barrier to capture without light. Any error in DD-RSH-CAM's gap passes into these energies.", "At a charge of 0 at least one starting structure didn't settle, or rearranged the whole cell, and is left out. Where Hf has a partly filled d or f shell, its levels are less sure, since its starting structures and spins come from semilocal functionals, and a hybrid too can misplace such a shell.", "Each charge's spin was chosen at a k-point that splits degenerate levels, and in PBEsol unless another came close there, so a higher one may be the true one. At a charge of +2 it has moved so far that it is really an interstitial beside a vacancy. An electron that might trap itself beside it wasn't sought. This Hf has no valence electron left to give once the defect's charge is 0, so at +2 the further holes are on the host's atoms. Only the nearest neighbours are listed, so longer bonds may be left out.", "No functional gave this defect settled charges or levels, so there are none to compare.", "Across a series of dopants on C's site in this crystal, r²SCAN, HSE06 and DD-RSH-CAM only partly agree on the trend of the levels that all three give as values. Among 9 dopants, 21 pairs of those levels have the same charges and lie at least 5% of the gap apart in some functional, and all three put 16 of these pairs in the same order. That leaves out any level that one of them doesn't settle, on which they may agree less. On whether a dopant can turn positive, negative, both or neither anywhere in the gap, they agree for 4 of the 6 whose stable charges all three give."]}, "run_times": {"this_property": ["Our DFT code, r²SCAN DFPT permittivity and Born charges with their ground state (14 atoms, 75 k-points, further k-points of its own for the field's response): 8 s on 16 vCPUs (AMD EPYC).", "Our DFT code, RPA@r²SCAN dielectric matrix at one q-point with its ground state (14 atoms, 6 k-points, 770 empty bands, 150 eV screening cutoff): 28 s on 16 vCPUs (AMD EPYC).", "Our DFT code, DD-RSH-CAM single point (14 atoms, 36 k-points): 24 s on 16 vCPUs (AMD EPYC).", "Our DFT code, DD-RSH-CAM's screened stand-in single point with band energies (14 atoms, 36 k-points, bands at 5 k-points): 42 s on 16 vCPUs (AMD EPYC).", "Our DFT code, r²SCAN single point (14 atoms, 75 k-points): 8 s on 4 vCPUs (AMD EPYC).", "Our DFT code, HSE06 single point with band energies (14 atoms, 36 k-points, bands at 5 k-points): 26 s on 16 vCPUs (AMD EPYC).", "Our DFT code, r²SCAN single point with band energies (14 atoms, 144 k-points, bands at 4 k-points): 12 s on 4 vCPUs (AMD EPYC).", "Our DFT code, r²SCAN DFPT Γ-point phonons, permittivity and Born charges with their ground state (14 atoms, 75 k-points, further k-points of its own for the field's response): 12 s on 16 vCPUs (AMD EPYC).", "pydefect, finite-size charge corrections, 41 runs: 2 to 4 s each on 4 vCPUs, summing to 97 s.", "Its runs, timed or not, include those on the perfect crystal, and the semilocal search for the defect's structures."]}}